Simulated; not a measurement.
{"formula": "SbP5O14", "space_group": "Pnma", "property": "point defect", "of": {"defect": "F on O's site", "site": ["O", "4c", 0.4707, 0.25, 0.165]}, "method": {"name": "HSE06 supercell at one k-point, with the atoms held where r²SCAN left them after a search in PBEsol, and corrected for its size", "program": "VASP 6.6.1, with our DFT code for the band gap and the permittivities, and pydefect 0.10.1 for the correction"}, "notes": ["A charge more negative than −1 would be unusual for this defect, and isn't counted. Its last electrons may be trapped on the host's atoms beside it.", "Only the nearest neighbours are listed, so longer bonds may be left out.", "The remaining notes are on the crystal's structure and ground state.", "The gap in r²SCAN is typically 20 to 30% too narrow, by our tests.", "With spin–orbit coupling a gap in r²SCAN is usually too narrow, so it needn't be nearer the real one than the gap without."], "caution": "Some of these results are doubtful; see the notes after them.", "structure": {"cell": {"a": 8.739, "b": 12.884, "c": 9.117}, "sites": [["Sb", "4c", 0.0207, 0.25, 0.083], ["P", "4c", 0.435, 0.25, 0.0056], ["P", "8d", 0.0029, 0.582, 0.2999], ["P", "8d", 0.248, 0.5652, 0.7721], ["O", "4c", 0.2768, 0.25, 0.9492], ["O", "4c", 0.4707, 0.25, 0.165], ["O", "8d", 0.0059, 0.6305, 0.156], ["O", "8d", 0.0296, 0.1536, 0.5641], ["O", "8d", 0.1248, 0.5026, 0.6755], ["O", "8d", 0.1511, 0.1161, 0.1617], ["O", "8d", 0.1559, 0.526, 0.3491], ["O", "8d", 0.1737, 0.6259, 0.8893]], "relaxed_in": "r²SCAN", "starting_structure": "a guess, made by putting other elements into another crystal's structure, and relaxing or resizing it with learned potentials"}, "values": {"host_band_gap_eV": 6.32, "stable_charges": [1, -1], "further_charges_may_be_stable": true, "transition_levels": [{"charges": "+1/-1", "above_valence_band_eV": 3.88, "below_conduction_band_eV": 2.44}]}, "ground_state": {"method": "r²SCAN", "program": "our DFT code", "energy_above_hull_meV_per_atom": 0, "magnetic_order": "none"}, "notes_on_the_results": {"notes": ["Charges from +1 to −3 were calculated, in a supercell of 80 atoms whose images lie 8.7 Å apart. There, at one mean-value k-point, away from Γ, VASP relaxed 20 defect structures with PBEsol, and then, with r²SCAN, the best at each charge that the defect held. A relaxation stops, often at its first step in the second functional, once it is predicted to gain under 4 meV more in the first or 8 meV in the second, and that gain is counted. One that runs out of steps may have up to 50 meV left. The size correction (after Kumagai and Oba) uses a static permittivity of 11 to 21 by axis. Of three sites it is on the one that is lowest at a charge of +1, by 0.35 and 1.72 eV in PBEsol. Its other charges were started only there, and on another site its levels may differ. Of the eight sites that O has, only three were calculated.", "VASP then ran HSE06 on five of the defect's structures and on the perfect cell, with the atoms held. Those are the states that were stable in r²SCAN or might become so, and the hybrid hasn't tested any other charge. The valence-band top is the perfect cell's highest level, moved by r²SCAN's step from its k-point to the true top, and the gap of 6.3 eV is HSE06's by our DFT code. These values leave out spin–orbit coupling, which narrows the ground state's gap by 0.14 eV.", "The study in r²SCAN has these doubts. At a charge of −3, but for the move of the conduction-band bottom to HSE06's, electrons are bound hardly more deeply than in the perfect crystal, if at all, and may lie on the host. So that charge isn't counted. Whether a charge more negative than −1 is stable isn't known, since that turns on an energy that this method can't give. The hybrid ran only on its structures, so a level beside a charge of −3 isn't settled here either.", "As the Fermi level rises through the gap, the defect's charge seems to go from +1 to −1, then −3. (+1/−1) lies 3.88 eV above the valence-band top and 2.44 eV below the conduction-band bottom. It takes more than one electron at once (negative U), and there the charge 0 lies 0.92 eV higher. (−1/−3) isn't settled, and came out 5.27 eV above the valence-band top and 1.06 eV below the conduction-band bottom. It takes more than one electron at once (negative U), and there the charge −2 lies 0.15 eV higher.", "Counting from the valence-band top, the study from r²SCAN's energies, in the same gap, has (+1/−1) at 3.79 eV; (−1/−3) at 5.18 eV. Not all of that study's levels are settled.", "At a charge of +1, it has 1 P at 1.53 Å, where O had 1 P at 1.49 Å, and lies 0.3 Å off the site. At a charge of −1, it has 1 Sb at 1.95 Å, where O had 1 P at 1.49 Å (of which 1 P is now 3.29 Å away), and lies 0.4 Å off the site, and one P atom has moved 1.5 Å away from the defect's site. At a charge of −3, it has 1 Sb at 1.93 Å, where O had 1 P at 1.49 Å (of which 1 P is now 3.64 Å away), and lies 0.4 Å off the site, and one P atom has moved 1.9 Å away from the defect's site.", "HSE06 often makes so wide a gap too narrow, by a few tenths of an eV or, in the widest, by over 2 eV, so levels may lie further from one edge or both than is given, and one just inside the true gap may be missed.", "The remaining notes are on the crystal's structure and ground state.", "The ground state's band edges weren't searched for again with spin–orbit coupling, so its gap with that may be too wide."], "on_the_method": {"known_error": "Twenty donors' levels were 0.13 eV from measured ones on average, but the eight deeper than 0.1 eV were 0.3 off and the worst 1.2."}}, "run_times": {"this_property": ["Our DFT code, r²SCAN single point (80 atoms, 12 k-points): 10 s on 16 vCPUs (AMD EPYC).", "Our DFT code, HSE06 single point with band energies (80 atoms, 4 k-points, bands at 2 k-points): 5.6 min on 32 vCPUs (Intel Xeon).", "Our DFT code, r²SCAN single point with band energies (80 atoms, 24 k-points, bands at 4 k-points): 55 s on 16 vCPUs (Intel Xeon).", "Our DFT code, r²SCAN DFPT Γ-point phonons, permittivity and Born charges with their ground state (80 atoms, 12 k-points, further k-points of its own for the field's response): 4.3 min on 16 vCPUs (AMD EPYC).", "pydefect, finite-size charge corrections, 25 runs: 2 to 4 s each on 4 vCPUs, summing to 72 s.", "Its runs, timed or not, include those on the perfect crystal, and the semilocal search for the defect's structures."]}}